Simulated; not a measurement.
{"formula": "Tl3Mn2VSe6", "space_group": "C2/m", "property": "magnetic ground state among collinear orders", "method": {"name": "r²SCAN", "program": "dft", "known_error": "On metals of V to Ni other than oxides and halides in our tests, it told rightly whether a magnet has a net moment or is an antiferromagnet in 82 of 96, made strong magnets' net moments 14% too large on average, and gave moments to 13 of 22 that have no magnetic order. Its competing phases and elements may have used any of our builds. Put on one zero, their energies agreed within 0.13 meV per atom in nine of ten, but about one magnetic run in fifty ended in another state."}, "notes": ["The moments are spins alone, and a site's is that within a sphere whose radius is about 0.4 of its atom's shortest bond.", "A label such as Se1 counts that element's sites, in the structure's order.", "The values with spin–orbit coupling rest on a further run, with no atom moved and the spins started along c. All the others leave it out.", "The polarisation is averaged over about 0.1 eV.", "Moments that are too large can reverse the polarisation's sign, as they do in iron.", "In our tests r²SCAN made most magnetic metals' net moments too large, a few by over half. A weak moment can be several times too large, and even a large one may not be real.", "Without a U, r²SCAN can turn an insulating sulfide or selenide with moments into a metal, as r²SCAN did GaV₄S₈ in our tests, though most such metals had no gap in HSE06 either."], "caution": "Some of these results are doubtful; see the notes after them.", "values": {"magnetic_order": "ferromagnetic", "kind_of_order_is_decided_in_this_method": true, "net_moment_μB_per_formula_unit": 10.18, "magnetisation_T": 0.42, "site_moments_μB": {"Mn": 4.05, "V": 2.02, "Se1": -0.1, "Se2": -0.11}, "spin_polarisation_at_fermi_level_percent": 88, "with_spin_orbit": {"sizes_of_spin_moments_μB": {"Mn": 4.05, "V": 2.03}, "net_spin_moment_μB_per_formula_unit": 10.18}, "without_it_on_the_same_k_points": {"sizes_of_spin_moments_μB": {"Mn": 4.05, "V": 2.03}, "net_spin_moment_μB_per_formula_unit": 10.16}, "list_of_orders": [{"order": "parallel spins", "energy_meV_per_magnetic_atom": 0}, {"order": "spins opposed in none of the Mn–Mn pairs at 3.86 Å and half at 7.71 Å", "energy_meV_per_magnetic_atom": 22}, {"order": "spins opposed in none of the Mn–Mn pairs at 3.86 Å and all at 7.71 Å", "energy_meV_per_magnetic_atom": 43}, {"order": "spins opposed in 2/3 of the Mn–Mn pairs at 3.86 Å and none at 7.71 Å", "energy_meV_per_magnetic_atom": 79}, {"order": "spins opposed in all of the Mn–Mn pairs at 3.86 Å and none at 7.71 Å", "energy_meV_per_magnetic_atom": 117}, {"order": "Mn opposed to V", "energy_meV_per_magnetic_atom": 118}]}, "structure": {"cell": {"a": 6.677, "b": 11.57, "c": 7.712, "beta": 106.64}, "sites": [["Tl", "2a", 0, 0, 0], ["Tl", "4g", 0, 0.3351, 0], ["Mn", "4h", 0, 0.1668, 0.5], ["V", "2d", 0, 0.5, 0.5], ["Se", "4i", 0.2306, 0, 0.6848], ["Se", "8j", 0.2265, 0.3345, 0.6862]], "relaxed_in": "r²SCAN", "starting_structure": "a calculated one from the Alexandria database"}, "ground_state": {"method": "r²SCAN", "program": "dft", "energy_above_hull_meV_per_atom": 39}, "notes_on_the_results": {"notes": ["By their coarse meshes of k-points, the list's energies can be several meV off.", "This is the lowest state found from 15 collinear starts. The list's distances and energies, per Mn or V atom, are from rougher runs with fewer k-points, on the structure relaxed from parallel spins. With the two compared states relaxed and with the full k-points, the best other state of short period (spins opposed in none of the pairs at 3.86 Å and all at 7.71 Å) lies 43 meV per Mn or V atom higher. An order that turns over less often, as with two layers up and two down, or unevenly, as with one spin in four, lies closer to parallel spins, at +21 meV per Mn or V atom with the full k-points, but isn't counted as the best other state. The list leaves out further states, from +81 up."]}}